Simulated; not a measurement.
{"formula": "Mn2NiSn3", "space_group": "Cmmm", "property": "altermagnetism and spin splitting", "method": {"name": "r²SCAN", "program": "dft", "known_error": "Its classing of a given order agreed with a second analysis for all 137 antiferromagnets in our tests, so it is as sure as the calculated order and structure."}, "notes": ["The values leave out spin–orbit coupling.", "The remaining notes are on the crystal's structure and ground state.", "r²SCAN puts grey tin, the reference for Sn, about 0.1 eV per atom too far below white tin, the metal (against the real difference in Mehl et al., arXiv:2010.07168). So a metal's formation energy can be about 0.1 eV too high for each Sn atom, as our fit to measured intermetallics also finds, with a wide scatter. That changes its energy above the hull only where elemental Sn is a competing phase.", "r²SCAN can give a metal moments that are too large, or that the real one lacks, and can choose the wrong order.", "r²SCAN's large moments on Mn made several metals' volumes over 5% too large in our tests."], "structure": {"cell": {"a": 5.448, "b": 9.42, "c": 4.465}, "sites": [["Mn", "4e", 0.25, 0.25, 0], ["Ni", "2a", 0, 0, 0], ["Sn", "2b", 0.5, 0, 0], ["Sn", "4j", 0, 0.1622, 0.5]], "relaxed_in": "r²SCAN", "starting_structure": "a calculated one from the Open Quantum Materials Database"}, "values": {"is_altermagnet": false, "largest_spin_moment_within_a_sphere_μB": 3.4, "best_other_order_less_best_altermagnet_meV_per_magnetic_atom": -150}, "ground_state": {"method": "r²SCAN", "program": "dft", "energy_above_hull_meV_per_atom": 50, "magnetic_order": "antiferromagnetic"}, "notes_on_the_results": {"notes": ["In the calculated order, spins are parallel out to 2.72 Å, and opposed in all of the Mn–Mn pairs at 4.46 Å and in none at 4.71 Å. The real crystal's pattern can be another.", "It isn't an altermagnet, since a translation takes one spin's atoms to the other's, which makes the two spins' bands the same at every k-point. Of the orders that were searched, the best altermagnet lies 150 meV per Mn higher. That compares the best order of each sort on the structure and k-points of the search's rougher runs, and so leaves out what each gains by relaxing."]}}